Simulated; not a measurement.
{"formula": "RaVS3", "space_group": "Cmc2_1", "property": "refractive index and optical absorption", "method": {"name": "r²SCAN by independent particles, moved to HSE06's gap, without excitons, local fields, phonons or spin–orbit coupling", "program": "dft", "known_error": "We have no test on magnets, and in our tests on 54 other crystals with direct gaps over 1.2 eV, it missed the refractive index measured below the gap by 3% on average."}, "notes": ["HSE06 can open a false gap in a magnetic chalcogenide, pnictide or intermetallic compound of V, Cr, Fe, Co or Ni that is really a metal, or make a real gap far too wide: in one of our tests three times the measured one.", "The onsets share the error of HSE06's gap. In our tests on 44 magnetic insulators of 3d metals, HSE06 missed the measured gap, mostly an edge of absorption, by 0.7 eV on average, and was usually too wide.", "Coordinates of k are in the reciprocal axes of the conventional cell.", "The remaining notes are on the crystal's structure and ground state.", "Nearly all the compounds of Ra from which the hull is built are copies of like elements' compounds, so a missing competing phase is likelier than usual.", "r²SCAN can choose the wrong magnetic order, or give one to a crystal that really has none."], "caution": "Some of these results are doubtful; see the notes after them.", "structure": {"cell": {"a": 6.924, "b": 12.075, "c": 5.818}, "sites": [["Ra", "4a", 0, 0.1658, 0], ["V", "4a", 0, 0.4606, 0.3047], ["S", "4a", 0, 0.3072, 0.4908], ["S", "8b", 0.2286, 0.4356, 1.0075]], "relaxed_in": "r²SCAN", "starting_structure": "a guess, made by putting other elements into another crystal's structure, with its cell estimated from like compounds, by learned potentials and a fit to DFT's volumes"}, "values": {"refractive_index_at_long_wavelengths": 2.63, "electronic_permittivity": 6.92, "refractive_index_at_589_nm": 3.25, "refractive_index_at_589_nm_by_polarisation": {"along a": 2.84, "along b": 3.36, "along c": 3.54}, "birefringence_at_long_wavelengths": 0.259, "birefringence_at_589_nm": 0.7, "abbe_number": null, "onset_of_direct_absorption_at_1_per_μm_eV": 2.0, "onset_above_band_gap_eV": 0.05, "onset_of_direct_absorption_at_10_per_μm_eV": 2.2, "direct_absorption_at_589_nm_per_μm": 5.1, "efficiency_of_an_ideal_solar_cell_0.5_μm_thick_by_direct_absorption_percent": 22.1}, "ground_state": {"method": "r²SCAN", "program": "dft", "energy_above_hull_meV_per_atom": 0, "magnetic_order": "ferromagnetic", "kind_of_order_is_decided_in_this_method": false}, "notes_on_the_results": {"notes": ["Every transition is moved up by 1.30 eV, which makes the least direct gap 1.98 eV, as in HSE06. The band gap in HSE06 is 1.95 eV, and without phonons nothing is absorbed between the two.", "The transition across r²SCAN's least direct gap, at a point near k = (0.23, 0, 0), is weak: its Kane energy 2|p|²/m is 0.03 eV, as a mean over polarisations (0.04 along a, 0.00 along b and 0.04 along c). The first transition at that point whose mean Kane energy is 1 eV or more lies 1.40 eV higher.", "Some polarisation reaches 1 per μm at 1.98 eV, and at 2.09 eV all of them do, a spread of 0.11 eV. By axis, it is first reached at 1.98 eV along a, 2.01 eV along b and 2.09 eV along c.", "Up to 9 eV, the mean ε₂, smoothed by 0.1 eV, has peaks of 3.7 at 2.4 eV, 8.5 at 4.3 eV, 7.2 at 5.6 eV and 5.4 at 8.0 eV.", "Light of 589 nm lies above the direct gap, so the index there is the real part of a complex one, which we haven't tested and which can change fast with the wavelength. The mean index doesn't rise from 656 nm to 486, where it is 2.99 and 2.66, so it has no Abbe number.", "Sunlight (AM1.5G) offers 15.8 mA/cm² above the band gap of 1.95 eV, of which a film 500 nm thick on a mirror, with no reflection at its front, absorbs 14.6. With only the radiative loss of a perfect absorber with that gap, a film's efficiency would be 22.1%. That is as uncertain as the absorption near the edge.", "The shift exceeds the gap that it corrects, so the strength of the absorption near the edge is uncertain. Where that absorption is strong, the index is uncertain too, even at long wavelengths. In a magnet one shift for all transitions is crude, and those within an ion's own shell, which colour many such crystals, are missing.", "The remaining notes are on the crystal's structure and ground state.", "The magnetic order is undecided, since the lowest states are too close to rank with confidence.", "The gap depends on the order: in r²SCAN and on the same k-points, another state, with opposed spins and no net moment, has a gap that is 0.05 eV wider.", "Without a U, the gap in r²SCAN of a compound with moments on an open d shell can be several times too narrow."]}, "run_times": {"this_property": ["HSE06 single point with band energies (10 atoms, 36 k-points, bands at 9 k-points, spin-polarised): 96 s on 16 vCPUs (Intel Xeon).", "r²SCAN single point with independent-particle optics, 2 runs (10 atoms, 252 k-points, spin-polarised): 92 s (1 k-point for the optics, 36 empty bands) and 4.8 min (65 empty bands, k·p interpolation between the k-points) on 16 vCPUs.", "Together these used 2.1 vCPU-hours."]}}